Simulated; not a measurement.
{"material": "amorphous SiO₂/largely crystalline HfO₂ with an oxide layer of 50% Ce and 50% Sr", "family": "dipole layers between amorphous silica and largely crystalline hafnia", "design": {"dopant": "Sr", "codopant": "Ce", "share": 50}, "added_cations_1e14_per_cm2": {"Ce": 3.63, "Sr": 3.63}, "method": "Learned potentials made this structure. NEP89 quenched the two films, and PET-MAD relaxed them, and then, with every mass set to 25 u, melted the middle of the stack at 5000 K, held it at 3200 K for 4.5 ps, cooled it to 1400 K in 9 ps and then to 100 K, and relaxed it. r²SCAN at 500 eV (PAW, Γ point, dipole correction) then relaxed it for up to 12 steps, towards 0.12 eV/Å. Atoms tagged 0 stayed where the potentials put them, and those tagged 2 moved as one body. The undoped stacks' and crystalline oxides' values were calculated beforehand in the DFT code, with the same PAW files. A threshold shift is the vacuum step of a blank, which is the same stack with a layer of HfO₂, less this stack's.", "check_against_measurements": "This method missed its check: for six elements, differences between mean shifts were 0.32 V off, where 0.25 was allowed and predicting no change gives 0.44. That supports a large change's direction, and not its size. The other quantities are unchecked. No measured shift was compared for Ce. Measured with Sr alone, in other stacks: the most negative of five caps of unknown dose (Kirsch et al., Applied Physics Letters, 2008), whose shifts were 0.25 to 0.6 V in size (Sivasubramani et al., VLSI Symposium 2007).", "limits": "There is no silicon channel, gate metal or fixed charge, and the layer was put at the interface by hand. The potentials have no explicit long-range electrostatics. PET-MAD's energies favour large dipoles more than r²SCAN's do, so it probably exaggerates differences between layers. The slab's free faces can set its gap. The melt's height is fixed by an assumed volume for each oxide, which the added thickness mostly repeats.", "note": "This is one small glass. Its step scatters from glass to glass by 0.6 to 1.2 V, depending on the layer, so only the mean of many is a prediction. A state's shares are as the DFT code divides it among the atoms, and another division would give other shares.", "zero_of_the_shifts": "The blank only adds HfO₂ to HfO₂, which should shift nothing, yet its vacuum step lies 0.26 ± 0.05 V from that of the stack with no layer, for an unknown cause. So the zero of these shifts is unsure by about that much, and those from the blank were mostly more negative than the measured ones.", "threshold_shift_of_all_cells_V": {"mean": -0.709, "standard_error": 0.071, "cells": 123, "mean_from_the_stack_with_no_layer": -0.44}, "r2SCAN": {"vacuum_step_hafnia_less_silica_eV": -1.5, "slab_gap_eV": 0.757, "highest_filled_state_shares": {"Si": 0.04, "O": 0.94, "Hf": 0.0, "Sr": 0.01, "Ce": 0.0}, "lowest_empty_state_shares": {"Si": 0.0, "O": 0.04, "Hf": 0.0, "Sr": 0.0, "Ce": 0.96}, "threshold_shift_V": -0.332, "largest_force_left_eV_per_angstrom": 0.067, "dopants": {"Ce": {"effective_coordination_number": 4.45, "oxygen_bond_angstrom": 2.204, "share_of_its_oxygens_on_Si": 0.56, "share_of_its_oxygens_on_Hf": 0.31}, "Sr": {"effective_coordination_number": 4.9, "oxygen_bond_angstrom": 2.512, "share_of_its_oxygens_on_Si": 0.56, "share_of_its_oxygens_on_Hf": 0.25}}, "Si_O_Si_bridges": 41, "oxygens_on_one_Si": 14, "O_O_bonds": 0}, "structure_from_the_learned_potentials": {"cell_angstrom": [10.5, 10.5, 30.0], "elements": "Si O O O O Si O Si O O O O O O O O Si O O O O Si Si O Si Si Si Si O O O O O O O O O Si O O O Si Si O O O Si O Si Si Si Si O O Si O O O O O O O Si Si O O Si Si O Si O O Hf O O O Hf O O Hf O Hf Hf Hf O O O Hf Hf Hf O O O O O O O O O O O Hf O Hf Hf O O O Hf Hf O Hf O Hf O O O O O Hf Hf O O O O O Hf O O O O Hf Hf O Hf O O O O O O O Hf Hf O O O Sr Ce O O Sr Sr O O O O O Ce O Ce O Sr Ce", "tags": "11111001100110100000000001110111011111111100100110011011011010110000000121211111112121121212121212212222112111111121222221222111221221112222122211111111111111111111", "positions_angstrom": [[2.581, 9.554, 11.269], [5.75, 3.625, 11.119], [8.31, 10.183, 14.066], [2.522, 7.926, 11.191], [4.017, 10.239, 10.775], [8.188, 0.898, 7.129], [1.486, 5.811, 5.48], [3.763, 4.482, 17.163], [0.252, 0.413, 14.887], [5.612, 6.841, 7.476], [10.018, 4.666, 8.739], [4.18, 1.143, 14.516], [6.687, 8.328, 13.244], [2.063, 1.444, 8.1], [8.86, 9.091, 10.666], [3.98, 1.221, 6.151], [5.26, 0.381, 6.722], [0.76, 6.857, 7.795], [5.217, 0.581, 8.322], [10.128, 4.132, 6.233], [8.543, 2.496, 7.456], [6.962, 6.324, 8.275], [1.515, 7.2, 6.389], [6.756, 0.891, 6.317], [4.861, 9.972, 9.431], [2.599, 6.295, 11.106], [9.853, 2.251, 11.282], [7.414, 2.855, 14.894], [9.312, 0.175, 6.155], [6.542, 4.452, 18.915], [0.293, 3.53, 11.702], [4.037, 5.739, 10.597], [3.102, 7.544, 6.603], [10.036, 1.182, 12.527], [8.253, 2.614, 11.223], [1.498, 7.745, 15.44], [6.27, 9.429, 10.038], [6.553, 5.388, 16.036], [1.554, 10.264, 10.26], [10.43, 1.652, 9.844], [6.483, 5.582, 9.628], [5.683, 7.066, 13.386], [1.259, 4.335, 6.193], [4.125, 8.691, 8.738], [1.496, 5.829, 10.038], [7.865, 5.227, 7.41], [2.407, 1.551, 6.47], [10.093, 5.834, 13.094], [0.705, 4.712, 12.829], [0.943, 5.465, 8.616], [9.067, 4.085, 7.488], [7.816, 9.161, 9.504], [9.215, 7.765, 15.32], [0.387, 9.993, 8.019], [9.442, 0.815, 14.066], [8.873, 2.219, 14.688], [1.448, 0.438, 5.774], [6.808, 3.221, 13.443], [6.114, 1.151, 12.08], [7.754, 7.709, 8.708], [2.657, 10.072, 12.784], [8.077, 10.421, 8.474], [6.76, 2.626, 11.928], [5.545, 5.219, 10.88], [0.643, 8.482, 5.836], [5.111, 9.277, 6.398], [0.287, 9.986, 6.396], [4.492, 8.036, 7.281], [2.027, 2.975, 5.736], [0.948, 0.635, 9.02], [1.867, 4.512, 7.696], [2.138, 5.472, 12.412], [8.602, 9.751, 22.982], [9.014, 4.456, 18.822], [4.721, 9.744, 24.468], [3.634, 2.769, 20.768], [2.367, 2.667, 19.13], [6.212, 2.726, 20.711], [8.976, 1.092, 18.947], [2.497, 9.716, 19.072], [1.257, 7.99, 18.693], [5.096, 8.04, 20.376], [0.767, 0.99, 24.079], [10.347, 0.958, 20.383], [7.486, 1.002, 22.698], [8.898, 6.228, 20.817], [1.267, 0.965, 18.762], [6.018, 0.997, 24.092], [10.32, 4.498, 20.35], [3.359, 6.236, 22.988], [6.191, 9.815, 20.629], [1.912, 9.738, 24.506], [6.181, 6.272, 20.613], [4.721, 6.239, 24.469], [3.632, 6.211, 20.813], [1.913, 6.235, 24.506], [6.101, 6.404, 14.838], [7.166, 6.251, 24.52], [1.916, 2.736, 24.505], [3.77, 7.947, 18.832], [4.771, 4.495, 22.504], [0.769, 7.988, 24.083], [4.767, 0.992, 22.507], [0.768, 4.488, 24.082], [7.692, 9.791, 19.115], [6.429, 1.078, 18.744], [4.724, 2.747, 24.461], [3.155, 2.981, 17.033], [7.693, 2.764, 19.264], [10.311, 7.992, 20.364], [1.346, 4.47, 18.851], [5.101, 1.006, 20.404], [3.797, 0.987, 18.841], [2.405, 6.29, 19.152], [10.014, 1.002, 22.495], [9.027, 7.977, 18.851], [10.018, 7.996, 22.499], [4.771, 7.987, 22.51], [9.971, 9.751, 24.453], [6.018, 4.498, 24.094], [8.604, 6.251, 22.987], [7.688, 4.318, 15.603], [7.489, 7.999, 22.702], [7.167, 2.749, 24.514], [7.164, 9.749, 24.511], [8.919, 9.738, 20.815], [5.146, 4.506, 20.439], [6.511, 8.08, 18.892], [2.24, 0.988, 22.691], [9.972, 6.246, 24.46], [8.885, 2.806, 20.878], [8.602, 2.752, 22.983], [3.357, 9.738, 22.989], [0.952, 9.712, 20.522], [7.64, 6.285, 19.124], [3.9, 4.568, 18.816], [10.016, 4.499, 22.498], [2.245, 7.986, 22.698], [7.489, 4.504, 22.703], [2.241, 4.487, 22.692], [0.924, 6.267, 20.569], [9.974, 2.747, 24.455], [6.02, 7.995, 24.096], [3.357, 2.739, 22.984], [2.86, 5.82, 16.952], [5.283, 9.5, 15.582], [8.088, 9.837, 17.12], [9.297, 8.117, 12.673], [4.717, 0.947, 16.581], [6.464, 2.006, 15.879], [7.272, 6.382, 17.056], [0.104, 9.439, 16.712], [1.901, 1.736, 13.837], [5.18, 4.615, 16.416], [5.99, 5.987, 12.239], [2.839, 9.816, 16.977], [0.903, 2.712, 20.59], [4.223, 7.721, 13.595], [3.342, 7.955, 15.834], [3.662, 9.738, 20.793], [5.063, 10.183, 13.188], [1.06, 3.958, 14.211], [10.397, 5.616, 15.579], [7.433, 8.595, 15.626]]}, "structure_after_r2SCAN": {"cell_angstrom": [10.5, 10.5, 30.0], "elements": "Si O O O O Si O Si O O O O O O O O Si O O O O Si Si O Si Si Si Si O O O O O O O O O Si O O O Si Si O O O Si O Si Si Si Si O O Si O O O O O O O Si Si O O Si Si O Si O O Hf O O O Hf O O Hf O Hf Hf Hf O O O Hf Hf Hf O O O O O O O O O O O Hf O Hf Hf O O O Hf Hf O Hf O Hf O O O O O Hf Hf O O O O O Hf O O O O Hf Hf O Hf O O O O O O O Hf Hf O O O Sr Ce O O Sr Sr O O O O O Ce O Ce O Sr Ce", "tags": "11111001100110100000000001110111011111111100100110011011011010110000000121211111112121121212121212212222112111111121222221222111221221112222122211111111111111111111", "positions_angstrom": [[2.612, 9.585, 11.279], [5.788, 3.667, 11.138], [8.479, 10.288, 13.952], [2.554, 7.957, 11.193], [4.031, 10.291, 10.765], [8.188, 0.898, 7.129], [1.486, 5.811, 5.48], [4.2, 4.656, 17.091], [0.455, 0.49, 14.783], [5.612, 6.841, 7.476], [10.018, 4.666, 8.739], [4.366, 1.232, 14.37], [6.837, 8.457, 13.112], [2.063, 1.444, 8.1], [8.885, 9.12, 10.633], [3.98, 1.221, 6.151], [5.26, 0.381, 6.722], [0.76, 6.857, 7.795], [5.217, 0.581, 8.322], [10.128, 4.132, 6.233], [8.543, 2.496, 7.456], [6.962, 6.324, 8.275], [1.515, 7.2, 6.389], [6.756, 0.891, 6.317], [4.861, 9.972, 9.431], [2.642, 6.324, 11.093], [9.941, 2.324, 11.228], [7.664, 2.968, 14.802], [9.312, 0.175, 6.155], [7.042, 4.641, 18.807], [0.377, 3.598, 11.66], [4.099, 5.79, 10.629], [3.102, 7.544, 6.603], [10.188, 1.228, 12.429], [8.348, 2.7, 11.172], [1.749, 7.814, 15.477], [6.266, 9.424, 10.047], [6.966, 5.545, 15.948], [1.562, 10.283, 10.281], [10.468, 1.705, 9.793], [6.515, 5.578, 9.624], [5.911, 7.156, 13.339], [1.259, 4.335, 6.193], [4.125, 8.691, 8.738], [1.556, 5.843, 10.016], [7.865, 5.227, 7.41], [2.407, 1.551, 6.47], [10.147, 5.883, 13.067], [0.755, 4.761, 12.815], [0.943, 5.465, 8.616], [9.067, 4.085, 7.488], [7.817, 9.161, 9.496], [9.496, 7.95, 15.182], [0.387, 9.993, 8.019], [9.639, 0.887, 13.972], [9.093, 2.299, 14.574], [1.448, 0.438, 5.774], [6.969, 3.308, 13.39], [6.255, 1.214, 12.007], [7.754, 7.709, 8.708], [2.752, 10.076, 12.798], [8.077, 10.421, 8.474], [6.871, 2.703, 11.885], [5.603, 5.26, 10.893], [0.643, 8.482, 5.836], [5.111, 9.277, 6.398], [0.287, 9.986, 6.396], [4.492, 8.036, 7.281], [2.027, 2.975, 5.736], [0.948, 0.635, 9.02], [1.867, 4.512, 7.696], [2.186, 5.522, 12.406], [9.141, 9.955, 22.874], [9.526, 4.674, 18.696], [5.26, 9.948, 24.361], [4.159, 2.95, 20.666], [2.854, 2.867, 19.069], [6.734, 2.929, 20.621], [9.481, 1.274, 18.819], [2.953, 9.914, 19.005], [1.74, 8.185, 18.608], [5.591, 8.23, 20.258], [1.306, 1.194, 23.972], [10.837, 1.163, 20.275], [8.025, 1.206, 22.591], [9.414, 6.437, 20.698], [1.755, 1.173, 18.692], [6.557, 1.201, 23.985], [10.825, 4.704, 20.242], [3.898, 6.439, 22.88], [6.687, 10.0, 20.524], [2.451, 9.941, 24.399], [6.699, 6.469, 20.505], [5.26, 6.443, 24.362], [4.161, 6.418, 20.698], [2.452, 6.439, 24.399], [6.482, 6.569, 14.77], [7.705, 6.455, 24.413], [2.455, 2.94, 24.398], [4.248, 8.164, 18.71], [5.31, 4.699, 22.397], [1.308, 8.192, 23.976], [5.306, 1.196, 22.4], [1.307, 4.692, 23.975], [8.159, 9.998, 19.015], [6.937, 1.282, 18.686], [5.263, 2.951, 24.354], [3.568, 3.171, 16.926], [8.189, 2.952, 19.159], [10.801, 8.19, 20.256], [1.843, 4.671, 18.778], [5.606, 1.205, 20.294], [4.284, 1.166, 18.714], [2.897, 6.492, 19.078], [10.553, 1.206, 22.388], [9.523, 8.177, 18.716], [10.557, 8.2, 22.392], [5.31, 8.191, 22.402], [10.51, 9.955, 24.346], [6.557, 4.701, 23.987], [9.143, 6.455, 22.88], [8.038, 4.433, 15.466], [8.028, 8.203, 22.595], [7.706, 2.953, 24.407], [7.703, 9.953, 24.404], [9.426, 9.936, 20.701], [5.668, 4.699, 20.334], [6.994, 8.262, 18.77], [2.779, 1.192, 22.584], [10.511, 6.45, 24.353], [9.409, 3.004, 20.753], [9.141, 2.956, 22.876], [3.896, 9.942, 22.882], [1.452, 9.91, 20.439], [8.14, 6.481, 19.021], [4.38, 4.722, 18.73], [10.555, 4.703, 22.391], [2.784, 8.19, 22.59], [8.028, 4.708, 22.596], [2.78, 4.691, 22.585], [1.437, 6.474, 20.488], [10.514, 2.951, 24.348], [6.559, 8.199, 23.989], [3.896, 2.943, 22.877], [3.333, 6.012, 16.896], [5.52, 9.644, 15.458], [8.428, 10.025, 17.003], [9.526, 8.2, 12.589], [4.943, 1.098, 16.434], [6.72, 2.141, 15.806], [7.758, 6.512, 16.936], [0.401, 9.56, 16.657], [2.071, 1.855, 13.715], [5.606, 4.778, 16.336], [6.118, 6.033, 12.221], [3.174, 10.023, 16.863], [1.415, 2.917, 20.512], [4.434, 7.751, 13.603], [3.596, 8.102, 15.787], [4.167, 9.944, 20.688], [5.209, 10.226, 13.07], [1.121, 4.013, 14.193], [10.518, 5.74, 15.556], [7.714, 8.778, 15.526]]}, "run_times": ["melt and quench of 2 cells with the learned potential PET-MAD, 64 runs (164 atoms): 2,319 to 6,924 s each on 4 vCPUs (AMD EPYC, Intel Xeon).", "r²SCAN relaxation, 128 runs (164 atoms): 512 to 8,379 s each on 16 vCPUs (AMD EPYC, Intel Xeon).", "HSE06 single point, 4 runs (164 atoms): 915 to 1,430 s each on 16 vCPUs (Intel Xeon)."]}